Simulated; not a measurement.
{"formula": "TlNi2S2", "space_group": "I4/mmm", "property": "optical response and colour of a metal", "method": {"name": "r²SCAN", "program": "dft", "known_error": "In our tests on 21 metals, its reflectance near 633 nm missed the measured one by 4 percentage points in the median, but by 19 to 28 in copper, TiN and AuAl₂, and in an earlier test by 38 in VN."}, "notes": ["The spectrum is that of independent particles, without local fields or spin–orbit coupling. The free electrons' damping isn't calculated, but taken as 0.1 eV. The transitions between bands are smeared by 0.1 eV, and their lifetimes, which would smooth peaks and dips, are left out.", "A reflectance is a flat surface's at normal incidence, and the colour is that of its mirror reflection in daylight. They and ε are means over polarisations. The film is free-standing and has that mean ε, and the sunlight is AM1.5G. The sphere is far smaller than the wavelength, and a value for a range is a mean over photon energy. The dip is the lowest clear local minimum from 390 to 750 nm, and its place is only rough.", "These are the figures of the magnetic order that is given, and can change much with that order. The plasma energy and colour can be far off if the moments are false.", "The lowest plasmon is taken as the first energy at which ε₁ rises through zero with an ε₂ under 2, or under 5 if that zero is sharp. The strongest peak of energy loss can lie far higher. Over 8 eV ε₁ often grazes zero, so the plasmon can be many eV wide, and another zero could have counted. Its energy hasn't been tested against measurement.", "The remaining notes are on the crystal's structure and ground state.", "r²SCAN can give a metal moments that are too large, or that the real one lacks, and can choose the wrong order."], "caution": "The crystal's structure or ground state is in some doubt; see the notes after the results.", "values": {"unscreened_plasma_energy_of_free_electrons_eV": 2.27, "least_unscreened_plasma_energy_over_polarisations_eV": 0.96, "polarisation_of_plasmon_and_onset": "across c", "lowest_plasmon_eV": 13.55, "interband_onset_eV": null, "reflectance_percent": {"450 nm": 27, "550 nm": 35, "633 nm": 31, "650 nm": 31}, "permittivity_at_633_nm": {"ε1": 5.7, "ε2": 8.3}, "dip_in_reflectance": {"wavelength_nm": 390, "reflectance_percent": 26}, "interband_ε2": {"0.5 eV": 21, "0.75 eV": 15, "1 eV": 15, "1.25 eV": 9.8, "1.5 eV": 8.4, "2 eV": 8.3, "3 eV": 6.1, "5 eV": 7.9}, "colour_CIELAB": {"L*": 66, "a*": -12, "b*": 6, "C*": 13}, "sunlight_absorbed_by_an_opaque_piece_percent": 63, "daylight_through_a_10_nm_film_percent": 42, "width_of_hyperbolic_range_eV": 0.0, "absorption_of_a_small_sphere_in_water_um2_per_um3": {"400 to 700 nm": 16, "700 to 1350 nm": 8.8}, "mean_interband_ε2_from_800_to_2500_nm": 14}, "structure": {"cell": {"a": 3.671, "c": 13.64}, "sites": [["Tl", "2a", 0, 0, 0], ["Ni", "4d", 0, 0.5, 0.25], ["S", "4e", 0, 0, 0.3484]], "relaxed_in": "r²SCAN", "starting_structure": "a measured one from the Crystallography Open Database"}, "ground_state": {"method": "r²SCAN", "program": "dft", "energy_above_hull_meV_per_atom": 55, "magnetic_order": "antiferromagnetic", "kind_of_order_is_decided_in_this_method": false}, "notes_on_the_results": {"notes": ["The DFT code found the electrons' ground state again for the spectrum, with its own PAW datasets, at the structure that an earlier build had relaxed. The spectrum's ε₁ includes, at each photon energy, the part from the empty bands above those that are summed, and from the atoms' cores where their datasets allow that.", "The free electrons' plasma energy is 2.27 eV (2.7 across c and 1.0 along c). The plasmon is given for light polarised across c, where the crystal conducts best. That polarisation's ε₁ first rises through zero at 0.85 eV, but with an ε₂ of 13 that is too damped to count as a plasmon. The lowest zero that is sharp, or has little loss, is the plasmon at 13.55 eV. By axis, the lowest plasmons are: none under 8 eV (a zero at 0.85 eV is too damped) across c and 5.34 eV along c.", "Up to 8 eV, the mean ε₂ of the transitions between bands has local peaks of 12 at 2.4 eV, 8.2 at 3.7 eV, 8.2 at 4.5 eV and 8.2 at 6.3 eV. For light polarised across c, the ε₂ of the transitions between bands is already over 1 at 0.3 eV, the lowest energy that is looked at, so no onset is given. A clear window, in which it stays under 1 just above the plasmon, is looked for only where the plasmon lies under 5 eV.", "At 633 nm, by axis, ε is 6.7 + 11i across c and 3.9 + 2.5i along c. Depending on the polarisation, it reflects 38% across c and 15% along c, a contrast of 23 points.", "Between 0.5 and 5 eV, a small sphere of it in water absorbs with its most prominent peak at 2.63 eV, where its cross-section for each volume is 28 μm² per μm³ and ε is −0.79 + 6.2i for the polarisation that absorbs most. By 5 eV that cross-section has risen further, to 45. The sphere's plasmon needs ε₁ near −3.5 and a small ε₂.", "From 0.3 eV, the lowest energy that is looked at, to 0.85 eV, ε₁ is negative for one polarisation and positive for another, and that is the widest of several such stretches. But to count as hyperbolic it has to be larger in size than ε₂ in both, and no such range is 0.05 eV wide. Within that stretch it comes nearest at 0.72 eV, where ε is −7.0 + 19i across c and 6.4 + 14i along c.", "ε₁ only grazes zero at the plasmon of 13.55 eV, so a small change in ε₁ would remove that crossing. At energies just above the plasmon it stays under 0.02, and it turns negative again at 13.65 eV. Its widest positive stretch after that is from 18.93 eV to the spectrum's end, at 24.00 eV.", "The remaining notes are on the crystal's structure and ground state.", "Its cell's c ends 7% longer than in the measured structure from which it began, which is beyond the usual error.", "The magnetic order is undecided, since the lowest states are too close to rank with confidence."]}, "run_times": {"this_property": ["r²SCAN single point with independent-particle optics (10 atoms, 512 k-points, 75 empty bands, k·p interpolation between 128 of the k-points, spin-polarised): 27 s on 16 vCPUs (Intel Xeon)."]}}